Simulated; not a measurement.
{"formula": "Ba2GaGeN", "space_group": "P2_1/m", "property": "point defect", "of": {"defect": "Mg on Ga's site"}, "method": {"name": "r²SCAN+rVV10 supercell at one k-point, searched from several starting structures in PBEsol, relaxed in VASP, given its energies by single points in our DFT code, corrected for its size, and set against HSE06's band edges", "program": "VASP 6.6.1 for the supercells' structures, with our DFT code for their energies, our DFT code for the band edges and the permittivity, and pydefect 0.10.1 for the correction", "known_error": "Twenty-four acceptors' levels were 0.26 eV from measured ones on average, and mostly too deep; formation energies were 0.5 eV off for Schottky and Frenkel pairs, nearly all in halides, and a like calculation of neutral oxygen vacancies was 0.8 eV off; those tests had no host whose gap r²SCAN closes. All those tests but the oxygen vacancies' had VASP's energies for the supercells, and not our DFT code's. The cells weren't relaxed again in our DFT code, which would usually change the energies only slightly."}, "notes": ["N₂ is taken as no richer than at 1000 K and 1 bar, and all else is at 0 K."], "caution": "Some of these results are doubtful; see the notes after them.", "values": {"host_band_gap_eV": 0.38, "stable_charges": [0, -1], "further_charges_may_be_stable": true, "transition_levels": [{"charges": "0/-1", "above_valence_band_eV": null, "below_conduction_band_eV": null}], "formation_energy_with_fermi_level_at_valence_band_top_eV": {"0": null, "-1": 1.21}, "formation_energy_with_fermi_level_in_mid_gap_eV": 1.02, "growth_for_these_energies": {"favours_the_defect": "most", "chemical_potentials_from_elements_at_0_K_eV": {"Mg": -0.89, "Ga": -0.89}, "in_equilibrium_with": ["solid Ba₃Ge₂N₂ from the Materials Project", "solid Ba₂Ge from the Materials Project", "solid Mg₃N₂ from the Materials Project", "solid Ba₃MgGeN₄ from the Materials Project"]}}, "structure": {"cell": {"a": 7.246, "b": 4.184, "c": 9.265, "beta": 108.86}, "sites": [["Ba", "2e", 0.1887, 0.25, 0.3819], ["Ba", "2e", 0.2033, 0.25, 0.9609], ["Ga", "2e", 0.5398, 0.25, 0.754], ["Ge", "2e", 0.6575, 0.25, 0.297], ["N", "2e", 0.8146, 0.25, 0.8281]], "relaxed_in": "r²SCAN+rVV10", "starting_structure": "a measured one from the Crystallography Open Database"}, "ground_state": {"method": "r²SCAN+rVV10", "program": "our DFT code", "energy_above_hull_meV_per_atom": 0, "magnetic_order": "none"}, "notes_on_the_results": {"notes": ["Charges from +1 to −1 were calculated, in a supercell of 50 atoms whose images lie 10.6 Å apart. There, at one mean-value k-point, away from Γ, VASP relaxed ten defect structures with PBEsol, and then, with r²SCAN+rVV10, the best at each charge that the defect held. A relaxation stops, often at its first step in the second functional, once it is predicted to gain under 4 meV more in the first or 8 meV in the second, and that gain is counted. One that runs out of steps may have up to 50 meV left. The size correction (after Kumagai and Oba) uses a static permittivity of 16 to 39 by axis, from our DFT code's perturbation theory with r²SCAN. That functional gives this crystal a direct gap of only 0.51 eV, so the permittivity is a rough one, from a coarse k-mesh that avoids the points of high symmetry.", "Aligned by the mean electrostatic potential, HSE06's valence-band top lies 0.18 eV below r²SCAN+rVV10's, and its conduction-band bottom 0.17 eV above r²SCAN+rVV10's, whose gap is 0.03 eV with the supercell's settings. Since its bands meet or nearly do, r²SCAN+rVV10's edges needn't be the same states as HSE06's, so whatever rests on them is rough. Unless it is said below, a deep level stays put while those edges move, so its depth changes by that edge's shift.", "The formation energies and levels are from single points in our DFT code with r²SCAN+rVV10, at the same k-point, on the structures that VASP relaxed: the perfect cell's and the defect's at charges of +1 and −1. The elements' energies are our DFT code's too, as the chemical potentials are. The structures, the spins, the orbitals that decide which states count and the band masses are VASP's. So are r²SCAN's own gap and band edges above.", "The level (0/−1) isn't settled: at a charge of 0, not every starting structure settled in the search for a distortion that traps its hole. It isn't known whether the defect can turn positive.", "At a charge of −1, it has 1 N at 1.99 Å and 2 Ge at 2.62 Å, where Ga had 1 N at 1.89 Å and 2 Ge at 2.49 Å.", "These further numbers aren't settled. With a calculated band mass of 0.24 free-electron masses, a hydrogen-like model would bind the hole at a charge of 0 by under 0.01 eV.", "These numbers aren't settled, and are only for information. With the Fermi level at the valence-band top, the formation energy came out at 1.20 eV or less at a charge of 0. A bound isn't a run's energy, but that of the next charge with a weakly bound carrier added.", "With the Fermi level at the valence-band top, the formation energy is 3.24 eV at a charge of +1. By these runs that charge is never stable, and in a larger cell the defect may not keep it.", "With so narrow a gap in r²SCAN the bands are far from parabolic, so the band mass is rough, and so is a shallow level's depth. Only the nearest neighbours are listed, so longer bonds may be left out.", "The remaining notes are on the crystal's structure and ground state.", "In r²SCAN+rVV10, a gap as narrow as this crystal's is often half the real one, or less."]}, "run_times": {"this_property": ["Our DFT code, r²SCAN single point, 2 runs (10 atoms): 8 s (36 k-points) and 14 s (144 k-points) on 4 vCPUs (AMD EPYC).", "Our DFT code, r²SCAN single point with band energies (10 atoms, 96 k-points, bands at 160 k-points): 14 s on 16 vCPUs (AMD EPYC).", "Our DFT code, r²SCAN single point with band energies, 2 runs (10 atoms, 96 k-points): 13 s (bands at 15 k-points) and 14 s (bands at 22 k-points) on 4 vCPUs (AMD EPYC).", "Our DFT code, HSE06 single point with band energies, 4 runs (10 atoms, 70 k-points): from 3.0 min (bands at 2 k-points) to 6.0 min (bands at 14 k-points) on 16 vCPUs (AMD EPYC), summing to 18 min.", "Our DFT code, r²SCAN single point with band energies (10 atoms, 72 k-points, bands at 4 k-points): 13 s on 4 vCPUs (AMD EPYC).", "Our DFT code, r²SCAN DFPT permittivity and Born charges with their ground state (10 atoms, 36 k-points): 2.1 min on 16 vCPUs (AMD EPYC).", "Our DFT code, r²SCAN DFPT Γ-point phonons with their ground state (10 atoms, 36 k-points): 7.4 min on 16 vCPUs (AMD EPYC).", "pydefect, finite-size charge corrections, 9 runs: 2 to 3 s each on 4 vCPUs (AMD EPYC), summing to 21 s.", "Our DFT code, r²SCAN+rVV10 single point, 3 runs (50 atoms, 1 k-point): from 34 s (charged cell) to 58 s on 4 vCPUs (Intel Xeon), summing to 2.3 min.", "Our DFT code, r²SCAN+rVV10 single point with band energies (10 atoms, 72 k-points, bands at 4 k-points): 21 s on 4 vCPUs (Intel Xeon).", "Its runs, timed or not, include those on the perfect crystal, and any on an element, but not those behind its hull of competing phases."]}}